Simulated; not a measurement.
{"formula": "RbCdBr3", "space_group": "Pnma", "property": "lattice thermal conductivity", "of": {"temperature_K": 300}, "method": {"name": "the phonons' Boltzmann equation with three-phonon, four-phonon and isotope scattering, and wave-like tunnelling between branches, on forces from r²SCAN+rVV10", "program": "The DFT code, phono3py 4.13 and FourPhonon 1.3, with our own scripts for the force constants", "known_error": "In our test of r²SCAN near 300 K on 7 crystals with such strongly damped phonons, it was typically a factor of 1.4 from the measured value, and mostly too low."}, "notes": ["The crystal is taken as perfectly ordered, and any mixing of its elements on one kind of site, as in a solid solution, would usually lower the conductivity, and greatly if their masses differ widely.", "The conductivity is a mean over directions, for the perfect lattice as it is at 0 K, whether or not that survives to this temperature.", "The force constants were fitted to the forces in 70 randomly displaced supercells, with Born charges found by perturbation theory with r²SCAN.", "The strongest bonds set the cubic forces' share, which says little of a loosely held atom.", "The carriers' medians are weighted by the heat that each mode carries, and that of the free path needn't be the product of the other two. These medians follow whichever modes still carry the heat, so more scattering can raise them.", "The carriers' speed along a direction is only its part that way, and the figures that name no direction are of the mean.", "Branches are counted from the lowest at each wavevector.", "The phonons' mesh has 315 wavevectors, and a listed mode's share of the heat is that of all its equivalent wavevectors together. The modes nearest Γ also stand for the longer waves that the mesh misses, so their shares, and those of the lowest frequencies, depend on the mesh.", "Tunnelling between branches is in the conductivity, and is left out of the shares of the heat and of the medians.", "An element's sites are numbered in the order in which the structure lists them.", "Wavevectors q are in the reciprocal axes of the conventional cell.", "The remaining notes are on the crystal's structure and ground state.", "The gap of a halide in r²SCAN+rVV10 is typically 25 to 35% too narrow, by our tests."], "caution": "Some of these results are doubtful; see the notes after them.", "structure": {"cell": {"a": 9.397, "b": 4.197, "c": 15.585}, "sites": [["Rb", "4c", 0.0719, 0.25, 0.1733], ["Cd", "4c", 0.3358, 0.25, 0.9433], ["Br", "4c", 0.2133, 0.25, 0.7893], ["Br", "4c", 0.3324, 0.25, 0.5047], ["Br", "4c", 0.4722, 0.25, 0.1031]], "relaxed_in": "r²SCAN+rVV10", "starting_structure": "a calculated one from the Materials Project"}, "values": {"conductivity_W_per_m_K": 0.67, "conductivity_by_axis_W_per_m_K": {"a": 0.56, "b": 0.97, "c": 0.48}, "isotopically_pure_conductivity_W_per_m_K": 0.67, "conductivity_in_100_nm_grains_W_per_m_K": 0.59, "conductivity_by_axis_within_one_100_nm_grain_W_per_m_K": {"a": 0.5, "b": 0.86, "c": 0.41}, "frequency_below_which_heat_is_carried_in_100_nm_grains_cm-1": {"50%": 30, "90%": 84}, "percent_of_heat_by_the_lowest_three_branches_in_100_nm_grains": 49, "lattice_thermal_diffusivity_mm2_per_s": 0.5, "isochoric_heat_capacity_MJ_per_m3_K": 1.32, "heat_carriers": {"median_free_path_nm": 8.3, "median_speed_km_per_s": 1.3, "median_lifetime_ps": 5.8, "percent_of_heat_capacity_that_carries_half_the_heat": 1.3}, "heat_carriers_along_the_best_direction": {"median_speed_km_per_s": 1.1, "median_lifetime_ps": 4.2, "percent_of_heat_capacity_that_carries_half_the_heat": 1.5}, "heat_carriers_along_the_worst_direction": {"median_speed_km_per_s": 1.2, "median_lifetime_ps": 10, "percent_of_heat_capacity_that_carries_half_the_heat": 0.24}, "frequency_below_which_heat_is_carried_cm-1": {"50%": 27, "90%": 77}, "percent_of_heat_by_frequency_cm-1": {"0 to 20": 34, "20 to 40": 34, "40 to 60": 14, "60 to 80": 8, "80 to 100": 4, "100 to 120": 3, "over 120": 3}, "percent_of_heat_by_branch": {"1": 23, "2": 17, "3": 15, "4": 7, "5": 8, "6": 3, "7 to 60": 28}, "modes_that_carry_the_most_heat": [{"branch": 3, "at": "q = (0, 1/15, 0)", "equivalent_wavevectors": 2, "frequency_cm-1": 15, "speed_km_per_s": 2.8, "lifetime_ps": 26, "percent_of_heat": 2.9}, {"branch": 3, "at": "q = (1/7, 0, 0)", "equivalent_wavevectors": 2, "frequency_cm-1": 12, "speed_km_per_s": 2.3, "lifetime_ps": 37, "percent_of_heat": 2.6}, {"branch": 1, "at": "q = (1/7, 1/15, 0)", "equivalent_wavevectors": 4, "frequency_cm-1": 9, "speed_km_per_s": 1.3, "lifetime_ps": 56, "percent_of_heat": 2.5}, {"branch": 1, "at": "q = (0, 1/15, 0)", "equivalent_wavevectors": 2, "frequency_cm-1": 9, "speed_km_per_s": 1.7, "lifetime_ps": 54, "percent_of_heat": 2.2}, {"branch": 5, "at": "q = (0, 1/15, 1/3)", "equivalent_wavevectors": 4, "frequency_cm-1": 25, "speed_km_per_s": 2.6, "lifetime_ps": 9.9, "percent_of_heat": 2.1}, {"branch": 4, "at": "q = (1/7, 0, 1/3)", "equivalent_wavevectors": 4, "frequency_cm-1": 23, "speed_km_per_s": 2.4, "lifetime_ps": 11, "percent_of_heat": 2.1}, {"branch": 1, "at": "q = (1/7, 1/15, 1/3)", "equivalent_wavevectors": 8, "frequency_cm-1": 14, "speed_km_per_s": 1.5, "lifetime_ps": 18, "percent_of_heat": 2.0}, {"branch": 5, "at": "q = (1/7, 1/15, 1/3)", "equivalent_wavevectors": 8, "frequency_cm-1": 28, "speed_km_per_s": 2.4, "lifetime_ps": 6.0, "percent_of_heat": 1.9}], "heat_capacity_weighted_anharmonic_linewidth_percent_of_frequency": 5.6, "cubic_forces_at_classical_thermal_displacements_percent_of_harmonic": 28, "four_phonon_percent_of_heat_carrying_phonons_scattering": 11, "tunnelling_percent_of_conductivity": 27}, "ground_state": {"method": "r²SCAN+rVV10", "program": "dft", "energy_above_hull_meV_per_atom": 0, "magnetic_order": "none"}, "notes_on_the_results": {"notes": ["The conductivity would be 10% higher without four-phonon scattering, and unchanged in the relaxation-time approximation.", "Our own correction for the longest sound waves, which phono3py's mesh samples poorly, gives 9% of the conductivity.", "The grains' walls are taken to scatter every phonon. The conductivity in grains includes 0.18 W/(m K) of tunnelling, which was calculated again with the walls' scattering added to the modes' widths. The values by axis within one grain include tunnelling.", "Tunnelling isn't calculated again for the mean values without four-phonon scattering and with one isotope of each element, but is held at 0.18 W/(m K).", "By the fitted force constants, the lowest optical mode at Γ is 26 cm⁻¹, moving the atoms mostly along a, with 58% of its kinetic energy on Br (27% on Br2 and 24% on Br3) and 37% on Cd; and the lowest mode of the waves that double the cell, at q = (0, 0, 1/2), is 16 cm⁻¹, moving the atoms mostly along a, with 54% of its kinetic energy on Br (19% on Br2 and 18% on Br3), 27% on Cd and 19% on Rb. Under 40 cm⁻¹ the fit can be off by tens of cm⁻¹, and can hide a weak instability. A mode can be low because its atoms are heavy, so these shares needn't show which atom is held most loosely.", "At 300 K its phonons are strongly damped. Heat then also shifts their frequencies, which is left out, and can change the value by a third or more.", "A separate calculation of its harmonic spectrum, by frozen waves, found no imaginary mode at its own wavevectors.", "The remaining notes are on the crystal's structure and ground state.", "Learned potentials relaxed some other structures of this formula and put them higher, and DFT didn't calculate them, so one may still be lower."]}, "run_times": {"this_property": ["Drawing of randomly displaced supercells: 2 s on 4 vCPUs (AMD EPYC).", "r²SCAN+rVV10 single point, 74 runs: from 7 s (60 atoms, 2 k-points) to 40 s (100 atoms, 4 k-points) on 16 vCPUs (AMD EPYC), summing to 18 min.", "r²SCAN DFPT permittivity and Born charges with their ground state (20 atoms, 16 k-points, further k-points of its own for the field's response): 24 s on 16 vCPUs (AMD EPYC).", "phono3py and FourPhonon, phonon Boltzmann transport with three-phonon scattering and randomly sampled four-phonon processes, after a fit of force constants to given forces (20 atoms, 315 three-phonon q-points): 4.3 min on 16 vCPUs (AMD EPYC).", "Together these used 6.0 vCPU-hours."]}}